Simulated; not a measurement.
{"formula": "TiAuGa2", "space_group": "P4/mmm", "property": "Bader charges", "method": {"name": "r²SCAN, with Bader's analysis of the density", "program": "our DFT code", "known_error": "In our tests on over 100 crystals, our DFT code's and VASP's mean charges of an element differed by 0.01 e in the median, and by about 0.3 e at most, in perchlorates, where our DFT code's match a calculation with all the electrons."}, "notes": ["A Bader charge is not an oxidation state: in a salt it's usually smaller, and in an alloy it also counts how the atoms share the space.", "Our own script averages the atoms' charges, and gives any maximum of the density on a bond between two like atoms of a non-metal or metalloid to those atoms.", "Electrons between the atoms, as in an electride, count as an atom's unless the density has a maximum there.", "The values leave out spin–orbit coupling."], "values": {"mean_charges_e": {"Ti": 1.32, "Au": -1.19, "Ga": -0.07}, "mean_basin_volumes_Å3": {"Ti": 10.7, "Au": 21.8, "Ga": 15.5}}, "structure": {"cell": {"a": 4.067, "c": 3.842}, "sites": [["Ti", "1a", 0, 0, 0], ["Au", "1c", 0.5, 0.5, 0], ["Ga", "2e", 0, 0.5, 0.5]], "relaxed_in": "r²SCAN", "starting_structure": "a calculated one from the Open Quantum Materials Database"}, "ground_state": {"method": "r²SCAN", "program": "our DFT code", "energy_above_hull_meV_per_atom": 0, "magnetic_order": "none"}, "run_times": {"this_property": ["Our DFT code, r²SCAN single point with Bader charges (4 atoms, 3,072 k-points): 21 s on 4 vCPUs (AMD EPYC)."]}}